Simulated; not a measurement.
{"formula": "MgCd2PuO6", "space_group": "R3", "property": "band gap", "method": {"name": "HSE06, without phonons or spin–orbit coupling", "program": "dft", "known_error": "We have no test on such magnets, and in our tests on four magnetic dioxides of actinides HSE06 missed the measured gap by 0.3 eV on average."}, "notes": ["The least direct gap is taken within one spin.", "HSE06's band edges were sought on its k-mesh, at points where the ground state's bands lie at or near their edges, and where its own levels pointed to a narrower gap. So a place that symmetry doesn't fix is usually taken from those bands, and is only rough.", "Spin–orbit coupling, which is left out, splits a partly filled f shell, and may change this gap markedly.", "Coordinates of k are in the reciprocal axes of the conventional cell.", "The remaining notes are on the crystal's structure and ground state.", "A partly filled 5f shell has several states in r²SCAN, and a calculation can end in one that is up to 0.1 eV per atom above the lowest, with another gap and another ranking of the magnetic orders.", "r²SCAN puts the filled 5f levels of plutonium too high and the empty ones too low, so the real gap may be much wider than r²SCAN's, as it was by 1.5 to 2 eV in our tests of three dioxides.", "r²SCAN can choose the wrong magnetic order, or give one to a crystal that really has none."], "caution": "The crystal's structure or ground state is in some doubt; see the notes after the results.", "values": {"band_gap_eV": 2.67, "gap_type": "indirect", "valence_top_at": "near k = (0.64, −0.33, 0.31)", "conduction_bottom_at": "near k = (0.26, 0.07, 1.29)", "least_direct_gap_eV": 2.7, "least_direct_gap_at": "near k = (0.61, −0.3, 0.8)", "band_gap_with_spin_orbit_eV": null}, "structure": {"cell": {"a": 5.529, "c": 14.338}, "sites": [["Mg", "3a", 0, 0, 0], ["Cd", "3a", 0, 0, 0.2237], ["Cd", "3a", 0, 0, 0.7255], ["Pu", "3a", 0, 0, 0.5029], ["O", "9b", 0.0069, 0.6131, 0.7579], ["O", "9b", 0.0147, 0.3975, 0.2581]], "relaxed_in": "r²SCAN", "starting_structure": "a calculated one from the Alexandria database"}, "ground_state": {"method": "r²SCAN", "program": "dft", "energy_above_hull_meV_per_atom": 27, "band_gap_eV": 0.93, "band_gap_with_spin_orbit_eV": 1.36, "magnetic_order": "ferromagnetic", "kind_of_order_is_decided_in_this_method": false}, "notes_on_the_results": {"notes": ["Both edges belong to the majority spin.", "HSE06 with spin–orbit coupling isn't set up here for magnets. The change that the coupling makes in r²SCAN would leave a gap of 3.10 eV, but what it does to this partly filled shell there needn't hold in HSE06.", "The remaining notes are on the crystal's structure and ground state.", "The ground state's moments on plutonium are the spins alone, without the orbital moments that spin–orbit coupling brings. The real moments on plutonium, and their order, may be quite different, or they may vanish.", "The magnetic order is undecided, since the lowest states are too close to rank with confidence.", "The moments vanish in a run with spin–orbit coupling, so the magnetic order that is given may exist only without it."]}, "run_times": {"this_property": ["HSE06 single point with band energies, 2 runs (10 atoms, 4×4×4 k-mesh, bands at 3 k-points, spin-polarised): 73 s to 6.1 min each on 16 vCPUs (Intel Xeon).", "PBEsol+U single point, 2 runs (10 atoms, 25 k-points, spin-polarised): 7 to 26 s each on 4 vCPUs (Intel Xeon).", "PBEsol+U search for the lowest filling of the orbitals (10 atoms, 25 k-points, spin-polarised, light settings): 2.1 min on 4 vCPUs (Intel Xeon).", "Together these used 2.1 vCPU-hours."]}}